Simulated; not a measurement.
{"formula": "Y2Hf5Ir3", "space_group": "Cmc2_1", "property": "Mössbauer parameters", "of": {"nucleus": "193Ir"}, "method": {"name": "r²SCAN", "program": "dft", "known_error": "These runs use's own PAW data, which differ from the ground state's."}, "notes": ["Spin–orbit coupling is left out, which can move the gradients at and beside Hf and Ir. In our tests it moved some heavy elements' by next to nothing, and Bi's in Bi₂Se₃ by over half."], "values": {"sites": {"Ir1": {"isomer_shift_mm_per_s": 2.28, "quadrupole_splitting_mm_per_s": -2.78, "Vzz_1e21_V_per_m2": -16.7, "asymmetry": 0.69, "Vzz_axis": "along a"}, "Ir2": {"isomer_shift_mm_per_s": 2.42, "quadrupole_splitting_mm_per_s": 1.47, "Vzz_1e21_V_per_m2": 8.81, "asymmetry": 0.7, "Vzz_axis": "towards a neighbouring Hf"}, "Ir3": {"isomer_shift_mm_per_s": 2.37, "quadrupole_splitting_mm_per_s": 4.1, "Vzz_1e21_V_per_m2": 25.4, "asymmetry": 0.53, "Vzz_axis": "towards a neighbouring Hf"}}, "mean_isomer_shift_mm_per_s": 2.36}, "structure": {"cell": {"a": 4.526, "b": 27.245, "c": 6.967}, "sites": [["Y", "4a", 0, 0.0227, 0.0017], ["Y", "4a", 0, 0.3269, 0], ["Hf", "4a", 0, 0.0966, 0.6354], ["Hf", "4a", 0, 0.2042, 0.2072], ["Hf", "4a", 0, 0.2102, 0.789], ["Hf", "4a", 0, 0.3728, 0.4935], ["Hf", "4a", 0, 0.4462, 0.847], ["Ir", "4a", 0, 0.1044, 0.2466], ["Ir", "4a", 0, 0.2727, 0.4974], ["Ir", "4a", 0, 0.4507, 0.2279]], "relaxed_in": "r²SCAN", "starting_structure": "a calculated one from the Alexandria database"}, "ground_state": {"method": "r²SCAN", "program": "dft", "energy_above_hull_meV_per_atom": 38, "magnetic_order": "none"}, "notes_on_the_results": {"notes": ["The parameters are for atoms at rest. Velocities are for the γ ray of 73 keV. The splitting has the sign of eQVzz, for the ground level's tabulated quadrupole moment Q of +751 mb (Stone, IAEA, INDC(NDS)-0833, 2021). A site's number counts its element's sites in the structure's order.", "By Löwdin's projections in the DFT code, Ir1's d orbitals hold 7.95 electrons, and dxy + dx²−y² − (dxz + dyz)/2 − dz² is +0.07, with z along the axis of Vzz; Ir2's d orbitals hold 7.88 electrons, and dxy + dx²−y² − (dxz + dyz)/2 − dz² is −0.02, with z along the axis of Vzz; Ir3's d orbitals hold 8.00 electrons, and dxy + dx²−y² − (dxz + dyz)/2 − dz² is −0.01, with z along the axis of Vzz. These counts move charge from anions to cations, so they compare only between sites with like neighbours, and to about 0.03 electron. A positive imbalance makes Vzz more positive, but uneven p orbitals, which aren't counted, often outweigh it.", "The isomer shift is against Ir metal, from the density at the nucleus by a straight line that is fitted to the measured shifts of 7 sites. So few sites make the known error itself unsure, and five of them are complex ions, which we calculated in salts of our own choice."]}, "run_times": {"this_property": ["r²SCAN single point with electric field gradients (20 atoms, 450 k-points): 1.9 min on 16 vCPUs (Intel Xeon).", "r²SCAN single point with electric field gradients on a coarser k-mesh as a check (20 atoms, 288 k-points): 7.3 min on 4 vCPUs (Intel Xeon).", "r²SCAN single point (20 atoms, 288 k-points): 2.0 min on 16 vCPUs (Intel Xeon).", "Together these used 92 vCPU-minutes."]}}